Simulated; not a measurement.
{"formula": "CsF", "space_group": "Fm-3m", "property": "Seebeck coefficient against doping and temperature", "of": {"carriers": "electrons"}, "method": {"name": "Boltzmann equation at a constant relaxation time, on r²SCAN's bands with spin–orbit coupling", "program": "The DFT code and BoltzTraP2 26.3.1", "known_error": "In our only tests with gaps over 1 eV in r²SCAN, on three oxides and TiCoSb, whose gaps reach 2.2 eV, it fell short of all 14 measured coefficients, typically by a third."}, "notes": ["BoltzTraP2 interpolated the bands from 130 k-points that symmetry leaves distinct, and misses further points near the edges by about 1 meV.", "Each mass is that of one parabolic band with as many electrons and the same conductivity or Seebeck coefficient.", "While one sign of carrier conducts, the coefficient depends on how the relaxation time changes with energy, and not on its length. The second set of values has scattering in proportion to the density of states, which in doped crystals missed measurements by more, nearly always falling short, and sometimes had the wrong sign.", "The highest power factor is sought among the dopings of 10¹⁷ to 10²¹ per cm³ that give the coefficient the carriers' own sign, and leave the Fermi level within 0.5 eV of the gap.", "Doping only moves the Fermi level in the static crystal's bands, which is crude at 10²¹ per cm³. Phonon drag and polarons are left out, and whether the crystal can be so doped or so heated isn't calculated.", "The remaining notes are on the crystal's structure and ground state.", "The gap of a halide in r²SCAN is typically 25 to 35% too narrow, by our tests."], "values": {"net_doping_per_cm3": [1e+18, 1e+19, 1e+20, 1e+21], "seebeck_coefficient_microvolt_per_K": {"300 K": [-438, -259, -141, -44], "600 K": [-599, -404, -227, -85], "900 K": [-672, -474, -284, -120]}, "seebeck_coefficient_with_scattering_by_density_of_states_microvolt_per_K": {"300 K": [-329, -144, -39, -27], "600 K": [-462, -269, -118, -54], "900 K": [-553, -357, -183, -77]}, "conductivity_over_relaxation_time_1e18_per_ohm_m_s": {"300 K": [0.062, 0.61, 5.4, 48], "600 K": [0.054, 0.54, 5.2, 47], "900 K": [0.051, 0.51, 5.0, 47]}, "fermi_level_above_the_conduction_band_bottom_eV": {"300 K": [-0.05, 0.01, 0.1, 0.3], "600 K": [-0.19, -0.07, 0.06, 0.29], "900 K": [-0.36, -0.18, 0.01, 0.28]}, "conductivity_mass_in_electron_masses": {"300 K": [0.45, 0.46, 0.52, 0.59], "600 K": [0.52, 0.52, 0.54, 0.6], "900 K": [0.55, 0.56, 0.56, 0.6]}, "seebeck_mass_in_electron_masses": {"300 K": [0.65, 0.73, 1.2, 1.5], "600 K": [1.1, 1.2, 1.3, 1.5], "900 K": [1.3, 1.3, 1.4, 1.5]}, "highest_power_factor_over_relaxation_time_1e10_W_per_m_K2_s": {"300 K": 12, "600 K": 36, "900 K": 67}, "doping_at_that_power_factor_per_cm3": {"300 K": 2e+20, "600 K": 5e+20, "900 K": 9e+20}, "seebeck_coefficient_at_that_power_factor_microvolt_per_K": {"300 K": -101, "600 K": -122, "900 K": -129}, "gap_of_these_bands_eV": 6.12}, "structure": {"cell": {"a": 6.012}, "sites": [["Cs", "4a", 0, 0, 0], ["F", "4b", 0.5, 0.5, 0.5]], "relaxed_in": "r²SCAN", "starting_structure": "a measured one from the Crystallography Open Database"}, "ground_state": {"method": "r²SCAN", "program": "dft", "energy_above_hull_meV_per_atom": 0, "magnetic_order": "none"}, "notes_on_the_results": {"notes": ["The bands have a gap of 6.12 eV, against a gap of 6.14 eV without spin–orbit coupling.", "Within 0.3 eV of their bottom, the conduction bands have minima at Γ (one valley) and at X (3 valleys, 0.08 eV higher). Valleys with a barrier of under 15 meV between them count as one."]}, "run_times": {"this_property": ["r²SCAN+SOC single point with band energies, 3 runs (2 atoms, 6×6×6 k-mesh): from 5 s (bands at 13 k-points) to 8 s (bands at 114 k-points) on 4 vCPUs (Intel Xeon), summing to 19 s.", "BoltzTraP2, band interpolation and Boltzmann transport (2 atoms, 4 bands, 130 irreducible k-points): 8 s on 4 vCPUs (Intel Xeon).", "BoltzTraP2, band interpolation and search for valleys (2 atoms, 4 bands, 130 irreducible k-points): 4 s on 4 vCPUs (Intel Xeon).", "Together these used 2.1 vCPU-minutes."]}}